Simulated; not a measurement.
{"formula": "Fe3O4", "space_group": "Fd-3m", "property": "the electronic and static permittivities, Born charges and optical vibrations at Γ", "method": {"name": "the dielectric response, starting from the crystal as relaxed in r²SCAN0", "program": "our DFT code", "run_in": "PBEsol+U", "as_run": ["Perturbation theory here doesn't take r²SCAN0 with spin, so the crystal was relaxed again in PBEsol+U, with a U of 3.5 eV on Fe. Its cell is then 0.9% larger, and its gap on the k-mesh is 0.31 eV."], "in_general": "Perturbation theory gives the electronic permittivity and Born charges, without dispersion corrections. Where it can't take the ground state's functional, the crystal is relaxed in another. Harmonic vibrations give the ions' part. Against measurements, r²SCAN's electronic permittivity was typically 5% off (HSE06's 2%), at worst 31% high or 66% low, and the top frequency 3%. Across 120 crystals, r²SCAN's static permittivity was typically 4% off below 20, and 21% above. Our DFT code gives the electrons' response and force constants. A repeat uses VASP. Our own scripts take slopes where VASP gives only forces or Berry phases, impose symmetry and sum rules, find the modes, and apply Gonze and Lee's formulas.", "caveats": ["In our tests on other crystals, without a U, PBEsol's electronic permittivity was typically 10% above measurement, and more at narrow gaps."]}, "notes": ["Perturbation theory here doesn't take r²SCAN0 with spin, so the crystal was relaxed again in PBEsol+U, with a U of 3.5 eV on Fe. Its cell is then 0.9% larger, and its gap on the k-mesh is 0.31 eV. In our tests on other crystals, without a U, PBEsol's electronic permittivity was typically 10% above measurement, and more at narrow gaps.", "Our DFT code calculated the response to a field and the vibrations at Γ by perturbation theory in PBEsol+U, for the relaxed crystal, in its magnetic order and averaged over that order's domains."], "structure": {"origin_choice": 2, "cell": {"a": 8.387}, "sites": [["Fe", "8a", 0.125, 0.125, 0.125], ["Fe", "16d", 0.5, 0.5, 0.5], ["O", "32e", 0.2546, 0.2546, 0.2546]], "relaxed_in": "r²SCAN0", "starting_structure": "a measured one from the Crystallography Open Database"}, "values": {"electronic_permittivity": 8.19, "static_permittivity": 16.9, "refractive_index": 2.863, "birefringence": 0, "lowest_optical_vibration_at_Γ_in_cm⁻¹": 136, "highest_vibration_at_Γ_without_the_longitudinal_shift_in_cm⁻¹": 652, "highest_vibration_at_Γ_with_the_longitudinal_shift_in_cm⁻¹": 652}, "notes_on_the_results": {"notes": ["Electronic permittivity ε∞, with the ions held: 8.19. Well below the gap and above the vibrations, the mean gives a refractive index of 2.863.", "Born charges in e, as means over directions: Fe1 +3.23, Fe2 +3.01, O −2.31 (principal values −3.26, −1.84 and −1.84).", "Static permittivity, with the ions free and the cell held: 16.9. Of the 8.72 that the ions add to the mean, 6.35 comes from the vibration at 322 cm⁻¹ (kinetic energy 72% O and 28% Fe) and 2.11 from that at 542 cm⁻¹ (85% O and 15% Fe). The polar vibrations' mean frequency, weighted by what each adds and taken over inverse squares, is 351 cm⁻¹.", "Optical vibrations at Γ, without the longitudinal shift, in cm⁻¹: 136 (×3), 167* (×3), 203 (×3), 209 (×2), 233 (×2), 235 (×3), 322* (×3), 325, 340* (×3), 351 (×3), 428 (×3), 442 (×2), 509 (×3), 542* (×3), 645, 652. Those marked * are infrared-active. The lowest one's kinetic energy is 91% Fe, and the highest one's 100% O. With the field that a long polar wave brings, the polar vibrations reach 632 cm⁻¹ at most, so the highest frequency is still the 652 of one that isn't polar."]}, "run_times": {"this_calculation": ["Our DFT code, PBEsol+U single point, 5 runs (14 atoms, spin-polarised): from 6 s (48 k-points, light settings) to 43 s (384 k-points) on 4 vCPUs (AMD EPYC), summing to 97 s.", "Our DFT code, PBEsol+U search for the lowest filling of the orbitals, 2 runs (14 atoms, 16 k-points, spin-polarised, light settings): 5 to 50 s each on 4 vCPUs (AMD EPYC).", "Our DFT code, PBEsol+U relaxation, 2 runs (14 atoms, spin-polarised): 31 s (300 k-points, 2 steps) and 64 s (5×5×5 k-mesh, 9 steps) on 16 vCPUs (Intel Xeon).", "Our DFT code, PBEsol+U single point with band energies (14 atoms, 300 k-points, bands at 154 k-points, spin-polarised): 14 s on 16 vCPUs (AMD EPYC).", "Our DFT code, PBEsol+U single point with band energies (14 atoms, 300 k-points, bands at 16 k-points, spin-polarised): 28 s on 4 vCPUs (AMD EPYC).", "Our DFT code, PBEsol+U DFPT Γ-point phonons, permittivity and Born charges with their ground state (14 atoms, 300 k-points, 1,200-point k-mesh for the field's response in a reduced basis, spin-polarised): 15 min on 16 vCPUs (AMD EPYC).", "Together these used 4.7 vCPU-hours."]}}